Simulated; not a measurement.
{"formula": "C7H9CuMo3N5O10", "space_group": "P2_1/m", "property": "magnetic ground state among collinear orders", "method": {"name": "r²SCAN+rVV10", "program": "dft", "known_error": "On insulators without a U in our tests, it told rightly whether a magnet has a net moment or is an antiferromagnet in 124 of 135, missed measured ordered moments by 0.4 μB on average, and gave an order to 9 of 22 that really have none. Its competing phases and elements may have used any of our builds. Put on one zero, their energies agreed within 0.13 meV per atom in nine of ten, but about one magnetic run in fifty ended in another state."}, "notes": ["The moments are spins alone, and a site's is that within a sphere whose radius is about 0.4 of its atom's shortest bond.", "A label such as O5 counts that element's sites, in the structure's order.", "r²SCAN binds monovalent Cu in oxides too weakly against divalent Cu and the metal, by about 0.1 eV for each Cu atom in our test against measurement. So it makes Cu₂O unstable against CuO and Cu, though the real one is stable.", "Without a U, the gap in r²SCAN+rVV10 of a compound with moments on an open d shell can be several times too narrow."], "caution": "Some of these results are doubtful; see the notes after them.", "values": {"magnetic_order": "antiferromagnetic", "kind_of_order_is_decided_in_this_method": true, "net_moment_μB_per_formula_unit": 0.0, "site_moments_μB": {"Cu": [0.68, -0.68], "O5": [0.06, -0.06], "N4": [0.04, -0.04]}, "list_of_orders": [{"order": "spins opposed in all of the Cu–Cu pairs at 3.76 Å, all at 8.74 Å and none at 11.35 Å", "energy_meV_per_magnetic_atom": -3.8}, {"order": "spins opposed in all of the Cu–Cu pairs at 3.76 Å, all at 8.74 Å and all at 11.35 Å", "energy_meV_per_magnetic_atom": -3.8}, {"order": "the ground state's order (spins opposed in all of the Cu–Cu pairs at 3.76 Å, none at 8.74 Å and none at 11.35 Å)", "energy_meV_per_magnetic_atom": -3.6}, {"order": "spins opposed in all of the Cu–Cu pairs at 3.76 Å, none at 8.74 Å and all at 11.35 Å", "energy_meV_per_magnetic_atom": -3.6}, {"order": "parallel spins", "energy_meV_per_magnetic_atom": 0}]}, "structure": {"cell": {"a": 8.745, "b": 7.525, "c": 11.353, "beta": 90.74}, "sites": [["Cu", "2a", 0, 0, 0], ["Mo", "2e", 0.3284, 0.25, 0.8787], ["Mo", "4f", 0.3758, 0.0021, 0.1239], ["C", "2e", 0.0234, 0.25, 0.5038], ["C", "2e", 0.1846, 0.25, 0.4652], ["C", "2e", 0.5986, 0.25, 0.481], ["C", "2e", 0.7653, 0.25, 0.505], ["C", "2e", 0.8911, 0.25, 0.4318], ["C", "4f", 0.0913, 0.606, 0.7637], ["O", "2e", 0.1357, 0.25, 0.9191], ["O", "2e", 0.3279, 0.25, 0.7292], ["O", "2e", 0.3826, 0.25, 0.0827], ["O", "2e", 0.5799, 0.25, 0.8899], ["O", "4f", 0.1795, 0.5346, 0.0983], ["O", "4f", 0.3918, 0.0213, 0.2719], ["O", "4f", 0.3922, 0.0125, 0.9166], ["N", "2e", 0.8278, 0.25, 0.6138], ["N", "2e", 0.8934, 0.25, 0.3071], ["N", "2e", 0.9829, 0.25, 0.6164], ["N", "4f", 0.0701, 0.6595, 0.8721], ["H", "2e", 0.261, 0.25, 0.5415], ["H", "2e", 0.5357, 0.25, 0.5633], ["H", "2e", 0.77, 0.25, 0.6901], ["H", "4f", 0.0905, 0.0301, 0.7323], ["H", "4f", 0.2097, 0.1335, 0.4112], ["H", "4f", 0.4354, 0.6333, 0.5704]], "relaxed_in": "r²SCAN+rVV10", "starting_structure": "a measured one from the Crystallography Open Database"}, "ground_state": {"method": "r²SCAN+rVV10", "program": "dft", "energy_above_hull_meV_per_atom": 190}, "notes_on_the_results": {"notes": ["By their coarse meshes of k-points, the list's energies can be several meV off.", "Spins are opposed in all of the Cu–Cu pairs at 3.76 Å. The spins form alternating (010) layers, 3.8 Å apart.", "This is the lowest state found from 13 collinear starts. The list's distances and energies, per Cu, are from rougher runs with fewer k-points, on the structure relaxed from parallel spins. With the two compared states relaxed and with the full k-points, this state lies 3.7 meV per Cu below parallel spins. The order that is lowest in the list has no final run to set against this one, so the pattern of the opposed spins is in doubt. The list leaves out further states, from −1.9 up."]}}